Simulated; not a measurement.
{"material": "amorphous SiO₂/largely crystalline HfO₂ with an oxide layer of 75% Gd and 25% Be", "family": "dipole layers between amorphous silica and largely crystalline hafnia", "design": {"dopant": "Be", "codopant": "Gd", "share": 75}, "added_cations_1e14_per_cm2": {"Be": 1.81, "Gd": 5.44}, "method": "Learned potentials made this structure. NEP89 quenched the two films, and PET-MAD relaxed them, and then, with every mass set to 25 u, melted the middle of the stack at 5000 K, held it at 3200 K for 4.5 ps, cooled it to 1400 K in 9 ps and then to 100 K, and relaxed it. r²SCAN in VASP at 420 eV (PAW, Γ point, dipole correction) then relaxed it for up to 12 steps, towards 0.12 eV/Å. Atoms tagged 0 stayed where the potentials put them, and those tagged 2 moved as one body. A threshold shift is the vacuum step of a blank, which is the same stack with a layer of HfO₂, less this stack's. The learned potential is poor for open 4f shells, so it melted Y in place of Gd, and only the DFT relaxation tells the two apart. There Gd is trivalent, with its 4f electrons held in the core, so their levels are left out of the gap. Our DFT code has no PAW file of Eu, Gd or Yb with 4f in the core, so VASP calculated these cells. The undoped ones are our DFT code's.", "check_against_measurements": "This method missed its check: for six elements, differences between mean shifts were 0.32 V off, where 0.25 was allowed and predicting no change gives 0.44. That supports a large change's direction, and not its size. The other quantities are unchecked. No measured shift was compared for Be. Measured with Gd alone, in other stacks: about −0.35 V from a cap of unknown dose, though +0.11 V without the gate's silicon overlayer (Caraveo-Frescas et al., Applied Physics Letters, 2012).", "limits": "There is no silicon channel, gate metal or fixed charge, and the layer was put at the interface by hand. The potentials have no explicit long-range electrostatics. PET-MAD's energies favour large dipoles more than r²SCAN's do, so it probably exaggerates differences between layers. The slab's free faces can set its gap. The melt's height is fixed by an assumed volume for each oxide, which the added thickness mostly repeats.", "note": "This is one small glass. Its step scatters from glass to glass by 0.6 to 1.2 V, depending on the layer, so only the mean of many is a prediction. A state's shares are of its weight inside VASP's PAW spheres, and another division would give other shares.", "zero_of_the_shifts": "The blank only adds HfO₂ to HfO₂, which should shift nothing, yet its vacuum step lies 0.26 ± 0.05 V from that of the stack with no layer, for an unknown cause. So the zero of these shifts is unsure by about that much, and those from the blank were mostly more negative than the measured ones.", "threshold_shift_of_all_cells_V": {"mean": -0.339, "standard_error": 0.062, "cells": 125, "mean_from_the_stack_with_no_layer": -0.072}, "r2SCAN": {"vacuum_step_hafnia_less_silica_eV": -0.188, "slab_gap_eV": 3.259, "highest_filled_state_shares": {"O": 0.87, "Si": 0.0, "Hf": 0.12, "Gd": 0.0, "Be": 0.0}, "lowest_empty_state_shares": {"O": 0.24, "Si": 0.0, "Hf": 0.72, "Gd": 0.04, "Be": 0.0}, "threshold_shift_V": -0.266, "largest_force_left_eV_per_angstrom": 0.161, "dopants": {"Be": {"effective_coordination_number": 3.1, "oxygen_bond_angstrom": 1.601, "share_of_its_oxygens_on_Si": 0.14, "share_of_its_oxygens_on_Hf": 0.86}, "Gd": {"effective_coordination_number": 5.57, "oxygen_bond_angstrom": 2.316, "share_of_its_oxygens_on_Si": 0.39, "share_of_its_oxygens_on_Hf": 0.71}}, "Si_O_Si_bridges": 42, "oxygens_on_one_Si": 13, "O_O_bonds": 0}, "structure_from_the_learned_potentials": {"cell_angstrom": [10.5, 10.5, 29.0], "elements": "O O Si Si Si O O O Si O O Si O O Si O Si O Si Si O O O O O Si O Si O O O O Si O Si Si O O Si O O O O Si O O O O O O Si O O Si O O O O O O Si O Si O Si Si O O O Si Si O O O O O O O Hf O O Hf O Hf O Hf Hf O Hf O Hf Hf O O Hf O O O Hf O O O O O O Hf O O Hf O O Hf O O Hf O Hf O Hf O Hf Hf Hf O Hf O Hf O O O Hf O O O O O O O O O Hf O O Hf Gd O O O O Gd O Be O O O O O Gd Gd O Gd Gd Be", "tags": "1110001110011001101110100001111000000010001001111010111100111110101110002211112111212211122112112221222112211121111121111221221112121211221111121111111111111111111", "positions_angstrom": [[6.072, 8.565, 10.228], [10.164, 1.164, 9.467], [1.0, 6.712, 10.856], [5.177, 0.056, 6.823], [10.236, 8.836, 7.209], [8.065, 0.122, 8.522], [10.343, 2.897, 11.842], [1.593, 0.094, 10.528], [8.728, 2.932, 12.25], [1.141, 4.42, 7.603], [4.697, 5.555, 5.643], [10.246, 7.463, 15.535], [3.122, 10.154, 12.586], [2.021, 5.082, 5.238], [1.091, 3.98, 6.036], [9.965, 7.067, 11.207], [4.704, 7.4, 14.085], [6.965, 6.523, 6.786], [9.278, 10.296, 9.508], [4.858, 4.707, 9.475], [1.156, 6.485, 9.262], [5.476, 10.496, 8.386], [8.221, 6.974, 9.194], [4.266, 1.364, 6.424], [8.49, 2.088, 6.794], [3.159, 6.142, 5.768], [2.283, 10.496, 5.453], [5.255, 9.917, 9.858], [2.286, 3.067, 12.556], [1.627, 2.761, 9.979], [5.305, 6.04, 10.3], [9.384, 10.019, 6.413], [2.674, 8.983, 5.966], [4.204, 9.258, 6.544], [2.622, 1.268, 6.436], [8.585, 3.684, 6.45], [8.774, 4.814, 7.63], [2.877, 6.382, 7.356], [1.316, 1.251, 9.429], [6.706, 0.15, 6.217], [2.934, 7.616, 5.085], [1.292, 8.655, 6.798], [3.777, 6.153, 14.532], [8.154, 0.487, 6.944], [1.854, 2.555, 5.858], [8.71, 9.354, 10.73], [3.24, 4.775, 9.325], [2.745, 10.025, 17.86], [5.216, 3.342, 10.308], [9.471, 7.399, 7.016], [5.965, 2.232, 11.255], [7.084, 4.106, 5.859], [7.439, 7.147, 11.684], [1.299, 3.534, 11.388], [5.686, 0.632, 10.887], [5.84, 5.337, 12.901], [10.009, 3.853, 5.604], [5.543, 4.683, 8.006], [7.197, 10.197, 14.554], [1.053, 8.452, 15.528], [8.603, 7.695, 10.611], [4.97, 3.451, 15.377], [2.587, 9.508, 11.226], [2.164, 1.002, 7.996], [5.83, 7.263, 11.212], [2.068, 5.464, 8.419], [1.307, 5.192, 11.43], [3.748, 9.419, 10.091], [8.744, 1.787, 13.375], [8.352, 6.4, 7.649], [6.032, 5.204, 6.533], [10.206, 9.215, 8.79], [9.377, 3.318, 22.271], [1.871, 10.178, 21.652], [7.267, 7.319, 18.579], [8.181, 4.61, 17.783], [10.01, 3.073, 15.714], [6.284, 7.392, 14.578], [3.314, 8.579, 22.1], [5.629, 4.993, 18.075], [9.166, 4.785, 20.141], [9.033, 8.8, 18.737], [9.956, 8.662, 23.915], [7.276, 5.504, 19.343], [1.902, 1.583, 23.577], [3.083, 1.542, 21.914], [7.566, 5.851, 13.635], [7.312, 6.565, 21.265], [7.5, 8.591, 15.785], [4.131, 3.36, 22.067], [8.688, 1.399, 22.066], [1.532, 10.109, 19.491], [4.406, 0.638, 15.654], [6.812, 4.734, 22.811], [5.884, 0.183, 21.142], [5.999, 4.243, 20.404], [9.768, 7.012, 22.03], [7.214, 7.725, 23.842], [5.939, 6.598, 22.89], [3.999, 8.743, 14.691], [9.882, 10.153, 21.776], [1.507, 3.534, 21.777], [1.983, 8.63, 23.731], [6.707, 2.062, 21.733], [5.115, 2.412, 17.737], [0.628, 6.905, 23.491], [1.725, 6.794, 21.792], [5.794, 8.803, 16.795], [2.616, 9.712, 15.929], [0.335, 5.93, 15.626], [1.894, 5.009, 23.8], [6.533, 3.816, 16.654], [4.388, 1.676, 20.251], [1.908, 1.046, 15.612], [9.459, 1.286, 16.999], [0.47, 8.247, 19.355], [8.722, 5.222, 22.032], [9.191, 1.752, 20.179], [0.1, 3.012, 20.063], [7.574, 2.518, 11.163], [1.901, 6.775, 19.393], [3.025, 5.155, 22.091], [0.514, 3.367, 23.471], [8.163, 9.0, 20.393], [8.384, 8.521, 22.437], [9.898, 1.402, 23.759], [3.443, 2.429, 16.306], [10.449, 2.894, 18.099], [10.385, 10.494, 18.347], [7.381, 10.315, 22.435], [4.401, 3.529, 19.319], [9.918, 5.192, 23.812], [1.634, 1.609, 20.1], [5.398, 8.37, 21.653], [7.598, 2.074, 16.856], [3.16, 7.065, 17.856], [3.944, 6.745, 23.152], [4.31, 0.002, 22.339], [2.386, 3.652, 15.107], [8.994, 7.513, 14.439], [9.969, 4.571, 17.003], [5.739, 10.063, 19.255], [8.102, 10.036, 17.305], [0.69, 10.252, 23.365], [6.043, 0.471, 17.317], [7.532, 4.895, 15.325], [0.87, 5.518, 18.189], [9.724, 0.467, 15.23], [4.881, 7.779, 12.448], [5.005, 0.103, 13.581], [3.059, 8.469, 20.084], [8.472, 0.617, 14.325], [5.344, 2.244, 12.755], [9.267, 7.749, 16.836], [8.584, 4.45, 12.704], [2.987, 3.751, 17.762], [3.215, 5.254, 20.087], [4.141, 4.114, 13.471], [2.539, 5.559, 16.383], [1.91, 7.982, 11.347], [0.674, 2.192, 14.193], [5.1, 8.071, 18.73], [6.028, 3.506, 21.841]]}, "structure_after_r2SCAN": {"cell_angstrom": [10.5, 10.5, 29.0], "elements": "O O Si Si Si O O O Si O O Si O O Si O Si O Si Si O O O O O Si O Si O O O O Si O Si Si O O Si O O O O Si O O O O O O Si O O Si O O O O O O Si O Si O Si Si O O O Si Si O O O O O O O Hf O O Hf O Hf O Hf Hf O Hf O Hf Hf O O Hf O O O Hf O O O O O O Hf O O Hf O O Hf O O Hf O Hf O Hf O Hf Hf Hf O Hf O Hf O O O Hf O O O O O O O O O Hf O O Hf Gd O O O O Gd O Be O O O O O Gd Gd O Gd Gd Be", "tags": "1110001110011001101110100001111000000010001001111010111100111110101110002211112111212211122112112221222112211121111121111221221112121211221111121111111111111111111", "positions_angstrom": [[6.045, 8.484, 10.27], [10.165, 1.187, 9.425], [1.001, 6.755, 10.836], [5.177, 0.056, 6.823], [10.236, 8.836, 7.209], [8.065, 0.122, 8.522], [10.332, 2.97, 11.79], [1.566, 0.117, 10.526], [8.71, 2.944, 12.161], [1.141, 4.42, 7.603], [4.697, 5.555, 5.643], [10.296, 7.459, 15.433], [3.034, 10.2, 12.62], [2.021, 5.082, 5.238], [1.091, 3.98, 6.036], [9.97, 7.118, 11.161], [4.745, 7.459, 14.058], [6.965, 6.523, 6.786], [9.29, 10.319, 9.5], [4.841, 4.722, 9.459], [1.166, 6.504, 9.245], [5.476, 10.496, 8.386], [8.217, 6.992, 9.179], [4.266, 1.364, 6.424], [8.49, 2.088, 6.794], [3.159, 6.142, 5.768], [2.283, 10.496, 5.453], [5.284, 9.844, 9.859], [2.318, 3.102, 12.468], [1.611, 2.784, 9.939], [5.229, 6.093, 10.206], [9.384, 10.019, 6.413], [2.674, 8.983, 5.966], [4.204, 9.258, 6.544], [2.622, 1.268, 6.436], [8.585, 3.684, 6.45], [8.774, 4.814, 7.63], [2.877, 6.382, 7.356], [1.315, 1.268, 9.417], [6.706, 0.15, 6.217], [2.934, 7.616, 5.085], [1.292, 8.655, 6.798], [3.863, 6.158, 14.438], [8.154, 0.487, 6.944], [1.854, 2.555, 5.858], [8.716, 9.405, 10.727], [3.221, 4.741, 9.305], [2.781, 10.047, 17.776], [5.216, 3.35, 10.283], [9.471, 7.399, 7.016], [6.001, 2.213, 11.175], [7.084, 4.106, 5.859], [7.499, 7.216, 11.685], [1.297, 3.58, 11.336], [5.706, 0.606, 10.869], [5.821, 5.734, 12.565], [10.009, 3.853, 5.604], [5.543, 4.683, 8.006], [7.226, 10.192, 14.54], [1.102, 8.44, 15.411], [8.596, 7.749, 10.58], [4.953, 3.438, 15.265], [2.573, 9.54, 11.231], [2.164, 1.002, 7.996], [5.819, 7.106, 11.362], [2.068, 5.464, 8.419], [1.308, 5.235, 11.41], [3.736, 9.479, 10.105], [8.713, 1.8, 13.286], [8.352, 6.4, 7.649], [6.032, 5.204, 6.533], [10.206, 9.215, 8.79], [9.384, 3.343, 22.129], [1.879, 10.203, 21.51], [7.402, 7.328, 18.417], [8.199, 4.683, 17.545], [10.033, 3.115, 15.632], [6.331, 7.414, 14.542], [3.321, 8.604, 21.958], [5.658, 5.039, 17.947], [9.175, 4.798, 19.993], [9.088, 8.821, 18.633], [9.963, 8.687, 23.773], [7.331, 5.517, 19.173], [1.909, 1.608, 23.435], [3.09, 1.567, 21.772], [7.638, 5.958, 13.536], [7.292, 6.562, 21.1], [7.524, 8.596, 15.763], [4.138, 3.385, 21.924], [8.696, 1.424, 21.924], [1.551, 10.132, 19.379], [4.367, 0.656, 15.541], [6.82, 4.759, 22.669], [5.887, 0.248, 21.035], [6.072, 4.218, 20.237], [9.775, 7.037, 21.887], [7.222, 7.75, 23.7], [5.946, 6.623, 22.748], [4.012, 8.746, 14.722], [9.89, 10.178, 21.633], [1.514, 3.559, 21.635], [1.99, 8.655, 23.588], [6.728, 2.096, 21.624], [5.128, 2.466, 17.624], [0.636, 6.93, 23.348], [1.733, 6.819, 21.65], [5.83, 8.795, 16.744], [2.629, 9.751, 15.857], [0.37, 5.924, 15.564], [1.902, 5.034, 23.658], [6.523, 3.819, 16.533], [4.399, 1.711, 20.129], [1.874, 1.081, 15.626], [9.48, 1.304, 16.915], [0.507, 8.278, 19.24], [8.729, 5.247, 21.889], [9.202, 1.774, 20.051], [0.12, 3.023, 19.971], [7.608, 2.493, 11.026], [1.93, 6.816, 19.293], [3.033, 5.18, 21.949], [0.521, 3.392, 23.329], [8.184, 8.983, 20.271], [8.392, 8.546, 22.295], [9.905, 1.426, 23.616], [3.431, 2.452, 16.212], [10.465, 2.896, 18.016], [10.416, 10.522, 18.25], [7.389, 10.34, 22.292], [4.437, 3.579, 19.203], [9.926, 5.217, 23.67], [1.645, 1.631, 19.979], [5.406, 8.395, 21.511], [7.63, 2.109, 16.742], [3.181, 7.114, 17.769], [3.951, 6.77, 23.01], [4.317, 0.028, 22.196], [2.411, 3.654, 14.989], [9.037, 7.443, 14.334], [10.043, 4.566, 16.958], [5.756, 10.104, 19.168], [8.138, 10.066, 17.234], [0.697, 10.276, 23.222], [6.048, 0.494, 17.203], [7.299, 4.874, 15.069], [0.907, 5.534, 18.148], [9.733, 0.499, 15.142], [4.898, 7.997, 12.474], [5.044, 0.06, 13.463], [3.068, 8.501, 19.974], [8.467, 0.641, 14.261], [5.435, 2.287, 12.694], [9.331, 7.814, 16.716], [8.466, 4.466, 12.58], [3.011, 3.795, 17.656], [3.298, 5.322, 19.968], [4.175, 4.147, 13.343], [2.589, 5.609, 16.278], [1.915, 8.01, 11.342], [0.688, 2.176, 14.102], [5.161, 8.066, 18.715], [6.071, 3.541, 21.699]]}, "run_times": ["melt and quench of 2 cells with the learned potential PET-MAD, 64 runs (163 atoms): 2,070 to 7,181 s each on 4 vCPUs (AMD EPYC, Intel Xeon).", "r²SCAN relaxation in VASP, 127 runs (163 atoms): 736 to 7,932 s each on 16 vCPUs (AMD EPYC, Intel Xeon).", "HSE06 single point in VASP, 4 runs (163 atoms): 1,262 to 3,246 s each on 16 vCPUs (AMD EPYC)."]}